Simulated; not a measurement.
{"material": "amorphous Ge₅Se₄₈Te₄₇", "nominal_atomic_percent": {"Ge": 5.0, "Se": 48.0, "Te": 47.0}, "how_its_cells_were_made": "A learned potential (a NEP) cooled 6 melts of about 100 atoms (starting temperature 1200 K) at 0.7 K/ps, under 0.3 GPa, and another, PET-MAD, annealed them. VASP, in r²SCAN+rVV10 without spin, then relaxed each glass's atoms and volume at 0 K. The melts were cooled under a load, which was chosen to bring six trial glasses near their measured densities. So fast a quench leaves more disorder than a real glass has, and the composition may really crystallise or unmix.", "cell": "Number 2 of 6. One cell's values scatter about the glass's.", "atoms_in_the_cell": {"Ge": 5, "Se": 48, "Te": 47}, "structure": {"method": "A learned potential's quench, last relaxed in r²SCAN+rVV10 by our DFT code.", "cubic_cell_side_angstrom": 14.917, "positions_angstrom": {"Ge": [[8.12, 9.37, 10.51], [3.27, 7.26, 11.48], [10.67, 6.77, 3.35], [11.71, 1.3, 8.39], [10.81, 10.6, 12.31]], "Se": [[5.8, 0.08, 9.2], [12.65, 14.53, 7.03], [9.1, 1.31, 5.06], [13.63, 8.01, 12.64], [9.87, 12.78, 12.45], [14.38, 7.65, 5.7], [6.89, 7.41, 10.0], [2.64, 12.57, 10.03], [9.73, 0.49, 9.44], [13.21, 2.15, 10.1], [3.6, 0.11, 0.73], [9.75, 4.73, 4.2], [0.19, 2.41, 7.0], [3.72, 9.67, 3.45], [4.31, 12.92, 13.02], [9.06, 9.01, 12.64], [2.39, 9.44, 11.9], [12.18, 12.78, 8.59], [1.29, 11.63, 14.07], [11.11, 8.16, 5.25], [7.71, 9.49, 6.85], [13.08, 11.82, 4.52], [4.66, 4.16, 5.51], [9.27, 8.02, 1.82], [12.28, 10.54, 14.13], [11.96, 10.1, 10.33], [1.37, 12.83, 3.11], [5.3, 7.35, 12.8], [2.03, 5.45, 12.44], [4.23, 7.37, 14.88], [6.6, 11.2, 10.44], [3.47, 6.85, 9.16], [8.76, 1.08, 14.0], [4.87, 3.69, 10.21], [0.72, 4.4, 3.67], [13.26, 4.58, 13.09], [1.37, 1.59, 5.16], [8.71, 3.93, 9.64], [13.2, 2.71, 2.81], [0.5, 10.01, 0.76], [2.42, 10.01, 6.96], [7.01, 7.27, 4.7], [8.52, 13.85, 1.99], [4.13, 13.68, 5.7], [14.9, 8.0, 7.98], [11.27, 3.23, 7.04], [6.31, 5.74, 3.12], [12.32, 6.03, 1.81]], "Te": [[14.61, 0.6, 3.46], [11.15, 4.91, 8.96], [7.13, 12.33, 4.02], [3.67, 1.77, 2.67], [4.31, 9.17, 8.39], [10.64, 4.56, 13.77], [10.36, 14.61, 3.54], [6.97, 12.68, 12.57], [3.18, 6.21, 5.99], [6.02, 1.66, 11.24], [14.2, 5.67, 8.85], [3.93, 12.78, 3.24], [4.1, 4.85, 0.89], [10.63, 12.19, 0.48], [8.58, 5.83, 11.32], [8.31, 3.4, 0.38], [1.0, 11.79, 8.29], [4.09, 11.26, 0.04], [13.58, 2.11, 13.76], [13.36, 13.44, 12.17], [2.89, 7.18, 3.43], [5.94, 11.65, 6.61], [3.31, 14.83, 8.94], [11.85, 1.26, 1.23], [0.44, 7.78, 14.41], [9.87, 9.71, 8.56], [8.65, 5.86, 6.23], [11.62, 10.69, 2.7], [10.53, 2.09, 12.44], [2.87, 1.6, 13.6], [14.72, 13.67, 14.56], [14.37, 4.84, 6.05], [9.63, 12.9, 8.6], [6.35, 1.77, 3.35], [6.89, 11.02, 0.13], [1.07, 3.12, 0.05], [6.59, 4.19, 7.24], [14.78, 0.15, 10.45], [0.1, 9.46, 10.84], [2.34, 3.7, 10.6], [0.41, 10.7, 4.39], [5.59, 3.29, 14.21], [9.52, 10.21, 4.85], [6.22, 9.63, 2.73], [7.64, 6.34, 0.88], [6.7, 0.0, 5.52], [14.68, 6.57, 2.8]]}}, "density": {"method": "The volume that VASP's r²SCAN+rVV10 gave after the learned potential's quench.", "known_error": "It was about 4% under the measured density in 32 chalcogenide glasses and films.", "g_per_cm3": 5.08}, "thermal_conductivity": {"method": "Calculated by the harmonic theory of Allen and Feldman, in r²SCAN+rVV10 without spin, by our plane-wave PAW DFT code. That relaxed the cell's atoms again at its volume, to 0.003 eV/Å, and found its force constants by perturbation theory, at 300 eV and Γ. They were interpolated to 4×4×4 wavevectors, with the long-ranged forces of the Born charges. A mode's diffusivity sums its couplings to the others by the heat flux, and we gave that sum's delta function a Gaussian's standard deviation of 0.3 meV, which is four spacings of the lower half of the modes. The modes have Bose–Einstein statistics, and the structure is frozen at every temperature. Anharmonicity, the long free paths of sound waves, any electrons' heat and a film's interfaces are left out.", "known_error": "It usually reads low, and it failed its check on changes. For about 35 chalcogenide glasses and films at room temperature, it gave a median of about 0.75 of the measured value, and 0.6 to 1.15 for eight in ten. Most bulk selenides read about 0.7, as did Ge₂Sb₂Te₅, the best-measured film, while one laboratory's films and two Te-rich glasses mostly read high. It followed the changes among bulk Ge–Ga–Se glasses, but among like tellurides it did worse than assuming none. Other temperatures are unchecked, and many such glasses soften or crystallise below 600 K.", "cautions": ["Some of these results are doubtful; see the notes after them."], "at_300_k_w_per_m_k": 0.13, "along_x_y_and_z_at_300_k_w_per_m_k": [0.142, 0.118, 0.131], "by_temperature_w_per_m_k": {"100 K": 0.123, "150 K": 0.127, "200 K": 0.129, "250 K": 0.13, "300 K": 0.13, "400 K": 0.131, "500 K": 0.131, "600 K": 0.131}, "notes_on_the_results": {"cautions": ["In this cell, some interpolated modes away from Γ are imaginary, and are left out."]}}, "dielectric_response": {"method": "Perturbation theory in r²SCAN+rVV10 by our DFT code, on one shifted k-point, with the ions' part from the harmonic modes at Γ. One soft mode can dominate that part in a cell.", "known_error": "These weren't checked against measurements, and defect levels in a quenched cell's gap can inflate them. In 99 chalcogenide cells the electronic constant was a median 6% above that of a method in VASP, and the static one 9%. In this cell, the program warned that the k-points may be too few for this response.", "electronic_dielectric_constant": 15.0, "static_dielectric_constant": 35.2, "mean_born_charges_e": {"Ge": 2.44, "Se": -1.08, "Te": 0.85}}, "run_times": ["r²SCAN+rVV10 relaxation, perturbation theory with a field and Allen–Feldman sums in our DFT code (100 atoms): 3,179 s on 16 vCPUs (AMD EPYC)."]}